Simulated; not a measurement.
{"formula": "Sr2Pb2ErCu3O8", "space_group": "P4/mmm", "property": "refractive index and optical absorption", "method": {"name": "r²SCAN by independent particles, moved to HSE06's gap, without excitons, local fields, phonons or spin–orbit coupling", "program": "our DFT code", "known_error": "We have no test on magnets or with 4f electrons held in the core, and in our tests on 54 other crystals with direct gaps over 1.2 eV, it missed the refractive index measured below the gap by 3% on average."}, "notes": ["The onsets share the error of HSE06's gap. In our tests on nine magnetic oxides of copper, HSE06's gap was always wider than the measured one, by 1.4 eV on average.", "The remaining notes are on the crystal's structure and ground state.", "Er is calculated as trivalent, with its 4f electrons held in the core, so their moment and levels are left out. Its PAW file is pslibrary's, regenerated with an added f projector that was set by agreement with VASP.", "r²SCAN binds monovalent Cu in oxides too weakly against divalent Cu and the metal, by about 0.1 eV for each Cu atom in our test against measurement. So it makes Cu₂O unstable against CuO and Cu, though the real one is stable.", "The ground state's values with spin–orbit coupling are our DFT code's without it, plus the changes that VASP finds in r²SCAN, since our DFT code can't add it with our PAW files that hold 4f electrons in the core.", "r²SCAN can choose the wrong magnetic order, or give one to a crystal that really has none."], "caution": "Some of these results are doubtful; see the notes after them.", "values": {"refractive_index_at_long_wavelengths": 2.44, "electronic_permittivity": 5.97, "refractive_index_at_589_nm": 2.73, "refractive_index_at_589_nm_by_polarisation": {"across c": 2.83, "along c": 2.5}, "birefringence_at_long_wavelengths": 0.184, "birefringence_at_589_nm": 0.325, "abbe_number": null, "onset_of_direct_absorption_at_1_per_μm_eV": 2.26, "onset_above_band_gap_eV": 0.06, "onset_of_direct_absorption_at_10_per_μm_eV": 2.8, "direct_absorption_at_589_nm_per_μm": 0, "efficiency_of_an_ideal_solar_cell_0.5_μm_thick_by_direct_absorption_percent": 15.2}, "structure": {"cell": {"a": 3.793, "c": 15.751}, "sites": [["Sr", "2g", 0, 0, 0.2193], ["Pb", "2h", 0.5, 0.5, 0.3866], ["Er", "1a", 0, 0, 0], ["Cu", "1b", 0, 0, 0.5], ["Cu", "2h", 0.5, 0.5, 0.1013], ["O", "2g", 0, 0, 0.3829], ["O", "2h", 0.5, 0.5, 0.2497], ["O", "4i", 0, 0.5, 0.0902]], "relaxed_in": "r²SCAN", "starting_structure": "a calculated one from the Materials Project"}, "ground_state": {"method": "r²SCAN", "program": "our DFT code", "energy_above_hull_meV_per_atom": 17, "magnetic_order_without_4f_moments": "antiferromagnetic"}, "notes_on_the_results": {"notes": ["Every transition is moved up by 1.50 eV, which makes the least direct gap 2.20 eV, as in HSE06. That is also its band gap.", "The transition across r²SCAN's least direct gap is weak: its Kane energy 2|p|²/m is 0.08 eV, as a mean over polarisations (0.00 across c and 0.23 along c). Several states lie at each end, and the Kane energy is summed over those at one end. The first transition at that point whose mean Kane energy is 1 eV or more lies 1.26 eV higher.", "Some polarisation reaches 1 per μm at 2.20 eV, and at 2.53 eV all of them do, a spread of 0.34 eV. By axis, it is first reached at 2.53 eV across c and 2.20 eV along c.", "Up to 9 eV, the mean ε₂, smoothed, has peaks of 8.2 at 2.9 eV, 7.5 at 5.2 eV and 4.4 at 8.6 eV.", "The mean index rises by 0.3938 from 656 to 486 nm, for an Abbe number of 4.4, which doesn't count, since the crystal absorbs at or near those wavelengths.", "Sunlight (AM1.5G) offers 10.6 mA/cm² above the band gap of 2.20 eV, of which a film 500 nm thick on a mirror, with no reflection at its front, absorbs 8.7. With only the radiative loss of a perfect absorber with that gap, a film's efficiency would be 15.2%. That is as uncertain as the absorption near the edge.", "The shift exceeds the gap that it corrects, so the strength of the absorption near the edge is uncertain. Where that absorption is strong, the index is uncertain too, even at long wavelengths. In a magnet one shift for all transitions is crude, and those within an ion's own shell, which colour many such crystals, are missing. If p, d or f levels of Pb form a band edge, spin–orbit coupling mixes them, which can brighten a weak or forbidden transition, though not one that parity forbids, and can shrink the spread between polarisations. The 4f electrons of Er are held in the core, so every transition from or to them is missing, and the real crystal can absorb light below these onsets.", "The remaining notes are on the crystal's structure and ground state.", "The ground state's band edges weren't searched for again with spin–orbit coupling, so its gap with that may be too wide.", "Without a U, the gap in r²SCAN of a compound with moments on an open d shell can be several times too narrow."]}, "run_times": {"this_property": ["Our DFT code, HSE06 single point with band energies, 2 runs (32 atoms, 16 k-points, bands at 5 k-points, spin-polarised): 9.8 to 12 min each on 16 vCPUs (AMD EPYC).", "Our DFT code, PBEsol+U single point, 2 runs (32 atoms, 9 k-points, spin-polarised): 38 to 41 s each on 4 vCPUs (AMD EPYC).", "Our DFT code, PBEsol+U search for the lowest filling of the orbitals (32 atoms, 9 k-points, spin-polarised, light settings): 25 s on 4 vCPUs (AMD EPYC).", "Our DFT code, r²SCAN single point with independent-particle optics, 2 runs (32 atoms, 100 k-points, spin-polarised): 54 s (1 k-point for the optics, 71 empty bands) and 33 min (127 empty bands) on 16 vCPUs (AMD EPYC).", "Together these used 15 vCPU-hours."]}}